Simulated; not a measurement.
{"what": "The least recoil energy that knocks InCl off a surface, as in sputtering and in the ion step of plasma atomic layer etching", "surface": "bare amorphous InGaZnO₄, then modified (added HCl: 7 in the cell, or 6.0 per nm²)", "kick": "It's given to the group InCl, led by its In, with ligands that it shared with its neighbours, along the outward normal. All its atoms get the same velocity, whereas a real collision usually hits one. Of a recoil of the In alone, only 76% would be the motion of the group as a whole, so its threshold could be quite different.", "series": "Other records change the material, its ending, the modifier, its coverage, the kicked atoms or the angle.", "method": "Born–Oppenheimer molecular dynamics in plane-wave PAW DFT, with r²SCAN in VASP, a cutoff of 400 eV and no dipole correction. It has Γ alone, Gaussian smearing of 0.08 eV, whose free energy it follows, and the PAW files Cl, Ga_d, H, In_d, O and Zn.", "search": "The kicked atoms are given one common velocity, and the rest start still, at 0 K. Velocity Verlet moves them on VASP's forces, with no thermostat and a time step that keeps each move under about 0.1 Å. As bonds stretch, the electrons are solved again from spin-polarised starts, and a lower state is taken. A trial near the threshold then goes back to about where that state became the lower. The energy that it still gains is added to the outward motion of the kicked atoms and their ligands. A trial ends once the leading atom has turned back, or has come clear, with whatever it carries, by 2.5 Å more than the covalent radii's sum and at least 4 Å, or by 0.8 Å less once it's over the whole slab and pulled by under 0.2 eV/Å. One that does neither in 1.6 ps or 700 steps, or that nears the slab's next image, counts as not leaving. One that is clear counts as leaving if it has energy to spare. That is its kinetic energy along the normal, less the binding that remains and the numerical drift of the total energy, of which a hot molecule, or one with atoms that weren't kicked, is charged only its rise's share. The binding comes from the slab and the fragment calculated apart, each neutral and as it stands. Kicks are tried until one that takes it off and one that doesn't lie within 6%. That assumes that a stronger kick never does less, which can fail where the atom runs into others or can take them with it. Where that seemed likely, a weaker kick was tried too.", "limits": "This is one site and one direction, and counts only the first flight. What leaves is taken to be neutral, and the electrons stay in their lowest state that was found. Their total spin is free to change, which a real flight may be too quick for, and would then cost more. There are no vibrations, which would spread the threshold, and no spin–orbit coupling, which would lower it for a heavy open-shell atom. It isn't the ion energy at which sputtering begins, since an ion passes on only part of its energy, and that has to be turned outwards.", "check_against_measurements": "Three thresholds in r²SCAN were checked against electron-beam damage. A threshold's largest part is the energy to free an atom, which was checked by 24 elements' cohesive energies, without zero-point or spin–orbit terms. In r²SCAN those are a mean of 0.36 eV (6%) off, and the differences between elements 0.51 eV (25%), of which 94% have the right sign. The three thresholds meet the marks that were set beforehand, and those differences miss theirs, of 20%. Neither check has a surface of this sort, so it's unchecked.", "slab": "Ga₁₂In₁₂Zn₁₂Cl₇H₁₃O₅₁, over 116 Å². The slab was cut from a glass that the learned potential PET-MAD-S 1.6 quenched from the melt, and that r²SCAN+rVV10 relaxed to zero stress. Its lower part is held, and carries three split water molecules. That potential placed the water, and annealed the slab, and r²SCAN+rVV10 then chose among several forms. Of the surface before its modification: This is one patch of 1.2 nm² of one glass, whose sites differ from each other and from other patches'. The modified layer is the lowest, in r²SCAN+rVV10 in our DFT code, of those that learned potentials proposed after 10,162 trial structures. A plasma leaves a layer that is less ordered, and often thicker. Its lattice is r²SCAN+rVV10's, from our DFT code. Its free atoms were relaxed in r²SCAN in VASP, to a largest force of 0.04 eV/Å.", "threshold_in_r²SCAN": {"eV": 12.0, "between_eV": [11.7, 12.34], "found": "as the middle of those two kicks, to within 2.7%", "the_In_leaves_just_above_it_as": "InCl(OH)"}, "the_kicked_atoms": {"about": "In r²SCAN, before the kick. Bonds are judged by distance, up to 1.25 times the covalent radii's sum, but none is counted between a compound's cations, and only one for an H on a non-metal. Bader's charges scatter by about 0.1 e between like atoms.", "kicked_mass_Da": 150.3, "depth_of_the_In_under_the_highest_atom_Å": 2.67, "bonds_to_the_rest_Å": {"In–O": [2.08, 2.12, 2.14, 2.21]}, "bonds_within_the_group_Å": {"In–Cl": [2.42]}, "in_the_way": "Going straight, a kicked In would pass 1.87 Å from O 90. They're 2.12 Å apart at rest, and their covalent radii sum to 2.08. That atom is carried off too.", "Bader_charges_e": {"the_kicked_In": 1.9, "the_whole_group": 1.27, "mean_of_the_atoms_that_hold_it": {"O": -1.28}}, "the_slab's_gap_on_these_k_points_eV": 2.16}, "frozen_removal_energy": {"about": "The energy to take the kicked atoms far away with every atom frozen, theirs and the slab's, as single points on the r²SCAN structure. The slab and the free atoms are each neutral, and each the lowest that a few starting spins led to. The other methods start from r²SCAN's electronic states, and only rVV10 has long-range dispersion. Nothing relaxes, so it's more than a desorption energy.", "eV": {"r²SCAN": 8.14, "r²SCAN+rVV10": 8.56, "PBEsol": 7.75, "RPBE": 5.96, "HSE06": 8.22}, "the_methods": "agree that it costs energy", "spread_eV": 2.61, "spread_%_of_r²SCAN's": 32.0, "moments_in_r²SCAN_μB": {"free InCl": 0, "the slab that is left": 2.0}}, "trials_in_r²SCAN": [{"kick_eV": 11.7, "outcome": "the In turned back", "after_fs": 593, "steps_calculated": 399, "highest_rise_of_the_group's_centre_Å": 3.8, "gained_by_changes_of_spin_state_eV": 0.04, "drift_of_the_total_energy_%_of_the_kick": 2.9}, {"kick_eV": 12.34, "outcome": "InCl(OH) leaves", "after_fs": 283, "steps_calculated": 190, "highest_rise_of_the_group's_centre_Å": 4.74, "kinetic_energy_along_the_normal_eV": 0.67, "binding_that_remains_eV": 0.17, "spare_eV": 0.48, "gained_by_changes_of_spin_state_eV": 0.04, "drift_of_the_total_energy_%_of_the_kick": 0.9}, {"kick_eV": 12.74, "outcome": "InCl(OH) leaves", "after_fs": 272, "steps_calculated": 183, "highest_rise_of_the_group's_centre_Å": 5.05, "kinetic_energy_along_the_normal_eV": 1.0, "binding_that_remains_eV": 0.14, "spare_eV": 0.85, "gained_by_changes_of_spin_state_eV": 0.01, "drift_of_the_total_energy_%_of_the_kick": 0.2}, {"kick_eV": 14.62, "outcome": "InCl(OH) leaves", "after_fs": 214, "steps_calculated": 167, "highest_rise_of_the_group's_centre_Å": 5.59, "kinetic_energy_along_the_normal_eV": 3.24, "binding_that_remains_eV": 0.16, "spare_eV": 3.11, "gained_by_changes_of_spin_state_eV": 0.04, "drift_of_the_total_energy_%_of_the_kick": -0.7}], "the_slowest_flight_that_left": {"about": "In r²SCAN, after the kick of 12.34 eV. The rise, the kinetic energy and the pull are along the normal, for the centre of mass of the kicked atoms with any ligands that hung on them, less any that have broken away. Their moment is that within the PAW spheres, which hold only part of it.", "columns": ["fs", "rise_Å", "kinetic_energy_eV", "the_cell's_potential_energy_eV", "pull_back_eV_per_Å", "moment_μB"], "rows": [[13.3, 0.52, 11.06, 1.09, 3.7, 0.0], [26.8, 1.01, 9.3, 2.22, 3.46, 0.0], [43.3, 1.55, 7.41, 3.82, 3.65, 0.0], [59.8, 2.02, 5.56, 4.86, 4.09, 0.0], [80.8, 2.53, 3.56, 6.16, 3.67, 0.0], [106.83, 3.01, 1.98, 8.13, 3.06, 0.0], [147.33, 3.51, 0.79, 8.68, 0.36, 0.16], [199.83, 4.01, 0.57, 8.77, 0.23, 0.33], [255.33, 4.51, 0.59, 8.78, 0.49, 0.43]], "hardest_pull_eV_per_Å": 4.13, "at_a_rise_of_Å": 2.06, "as_InCl(OH)_comes_clear": {"angle_from_the_normal_deg": 18, "kinetic_energy_of_its_sideways_motion_eV": 0.07, "kinetic_energy_of_its_rotation_and_vibration_eV": 0.84, "kinetic_energy_of_the_slab_eV": 2.33, "largest_move_of_an_atom_of_the_slab_Å": 1.14}}, "tests_of_the_method": {"The frozen removal energy in r²SCAN on a shifted 2×2 mesh": {"eV": 8.18, "difference_eV": 0.04, "difference_%": 0.5}, "The frozen removal energy in r²SCAN with harder or semicore PAW files at 600 eV": {"eV": 8.14, "difference_eV": 0.0, "difference_%": 0.0}}, "structure": {"about": "In Å, with atoms counted from 0.", "cell": [[10.829, 0.0, 0.0], [0.318, 10.751, 0.0], [0.0, 0.0, 26.7]], "symbols": ["O", "O", "Zn", "Zn", "O", "In", "In", "O", "O", "O", "Zn", "O", "O", "In", "Ga", "Ga", "O", "O", "O", "O", "O", "Zn", "O", "In", "In", "O", "O", "O", "O", "In", "O", "In", "Zn", "O", "Ga", "Zn", "In", "O", "Zn", "O", "O", "H", "H", "O", "H", "H", "O", "H", "H", "In", "O", "O", "O", "O", "Ga", "O", "O", "Zn", "O", "O", "Ga", "O", "O", "O", "O", "Ga", "Ga", "In", "Zn", "O", "Zn", "In", "In", "Ga", "O", "O", "O", "O", "Ga", "O", "O", "Zn", "O", "Zn", "O", "O", "O", "O", "O", "Ga", "O", "Ga", "Ga", "H", "H", "H", "Cl", "Cl", "Cl", "Cl", "H", "Cl", "H", "H", "Cl", "Cl", "H"], "positions": [[8.868, 9.608, 3.05], [4.489, 2.702, 5.114], [3.717, 7.121, 3.902], [6.086, 3.032, 4.03], [6.423, 4.947, 3.963], [3.377, 4.463, 5.578], [2.622, 1.39, 5.402], [1.716, 3.176, 5.243], [3.888, 10.652, 4.162], [0.259, 7.92, 5.051], [0.766, 6.134, 4.088], [2.601, 5.678, 4.016], [10.501, 5.272, 5.447], [7.698, 0.346, 4.124], [4.83, 9.322, 5.173], [9.493, 8.29, 4.071], [5.386, 7.717, 4.442], [3.435, 8.628, 6.243], [8.09, 4.944, 6.619], [6.345, 10.305, 5.376], [8.415, 7.617, 5.45], [1.709, 9.127, 5.236], [9.246, 10.39, 5.787], [6.727, 6.307, 5.645], [10.23, 7.105, 6.838], [7.258, 2.042, 5.269], [2.184, 5.177, 7.183], [3.678, 0.929, 7.12], [9.913, 2.411, 6.734], [0.573, 3.853, 6.89], [4.987, 5.459, 6.582], [7.68, 9.351, 6.783], [4.381, 7.154, 7.381], [0.994, 0.127, 5.881], [10.218, 0.599, 6.681], [8.079, 2.971, 6.749], [5.629, 1.426, 6.6], [6.286, 7.765, 7.385], [2.419, 8.978, 7.968], [6.467, 2.804, 7.964], [10.09, 6.826, 2.95], [9.985, 6.903, 2.0], [9.552, 5.044, 5.396], [6.706, 1.677, 2.732], [6.159, 1.301, 2.038], [6.772, 5.285, 3.134], [2.513, 8.651, 3.381], [1.832, 8.44, 2.737], [3.297, 10.146, 3.561], [2.274, 5.425, 9.266], [0.557, 8.528, 7.852], [3.274, 7.318, 8.896], [10.392, 5.51, 8.191], [7.174, 5.723, 9.202], [10.294, 9.337, 9.11], [8.762, 8.33, 8.492], [6.627, 0.094, 8.009], [5.652, 4.57, 8.296], [3.06, 10.12, 9.334], [1.524, 2.369, 8.205], [2.915, 1.227, 8.899], [9.982, 0.348, 8.558], [4.226, 4.633, 9.641], [4.428, 1.759, 9.895], [8.967, 3.395, 9.472], [8.672, 4.939, 8.474], [7.108, 7.544, 9.07], [6.51, 1.299, 9.635], [4.11, 8.563, 10.107], [3.209, 8.859, 11.861], [7.141, 1.18, 13.088], [1.684, 2.668, 12.175], [10.748, 2.155, 9.549], [4.776, 3.364, 10.829], [5.476, 9.213, 12.98], [8.258, 8.054, 11.921], [1.592, 1.296, 10.611], [11.945, 6.621, 10.666], [8.401, 3.514, 11.325], [7.356, 10.956, 11.382], [1.064, 4.082, 10.589], [-0.868, 8.924, 12.444], [9.795, 2.187, 11.54], [1.89, 10.189, 11.101], [3.733, 3.267, 12.376], [6.621, 2.97, 10.999], [6.035, 8.529, 10.181], [9.127, 5.247, 11.719], [10.979, 9.249, 10.813], [7.97, 6.385, 12.718], [0.791, 4.315, 13.174], [6.872, 9.224, 11.663], [11.024, 5.385, 11.716], [4.523, 9.049, 12.621], [5.43, 10.047, 13.527], [11.696, 7.574, 10.684], [8.011, 3.187, 13.698], [8.192, 6.491, 14.846], [8.906, -0.229, 13.889], [5.226, 1.138, 14.251], [9.731, 1.506, 12.233], [12.316, 0.772, 13.664], [0.308, 4.318, 14.011], [2.738, 8.104, 12.25], [5.879, 5.884, 12.261], [0.37, 7.306, 13.446], [4.186, 2.75, 13.078]], "held_atoms": [0, 1, 2, 3, 4, 5, 6, 7, 8, 9, 10, 11, 12, 13, 14, 15, 16, 17, 18, 19, 20, 21, 22, 23, 24, 25, 26, 27, 28, 29, 30, 31, 32, 33, 34, 35, 36, 37, 38, 39, 40, 41, 42, 43, 44, 45, 46, 47, 48], "kicked_atoms": [71, 101], "direction_of_the_kick": [0, 0, 1], "moves_of_over_0.2_Å_by_the_end_of_the_trial_at_12.34_eV": {"O 59": [-0.02, 0.08, 0.29], "O 64": [0.15, 0.17, 0.15], "O 69": [-0.02, -0.31, 0.0], "Zn 70": [-0.14, -0.14, 0.3], "In 71": [0.31, -0.37, 4.8], "In 72": [0.31, 0.43, 0.67], "O 74": [-0.01, -0.28, 0.16], "O 76": [-0.27, -0.47, 0.16], "O 77": [-0.31, 0.17, -0.29], "Ga 78": [-0.23, 0.06, 0.02], "O 79": [-0.14, 0.02, 0.23], "O 80": [0.0, 0.25, 0.26], "O 82": [-0.05, 0.35, 0.29], "Zn 83": [-0.15, -0.54, -0.04], "O 84": [0.18, -0.14, 0.21], "O 87": [-0.12, 0.01, 0.37], "O 88": [-0.26, -0.1, 0.01], "Ga 89": [-0.15, 0.04, 0.29], "O 90": [-0.53, -2.07, 2.95], "Ga 92": [-0.22, 0.19, -0.12], "H 93": [0.02, -0.28, 0.14], "H 94": [0.01, -0.41, 0.34], "H 95": [-0.33, 0.15, -0.16], "Cl 96": [-0.58, -0.01, 0.01], "Cl 97": [-0.1, 0.19, 0.28], "Cl 98": [0.25, -0.05, 0.09], "Cl 99": [0.3, -0.79, 0.77], "H 100": [0.08, 0.37, 0.31], "Cl 101": [1.44, 3.29, 4.54], "H 102": [-0.73, -1.5, 2.51], "H 103": [0.1, -0.41, -0.12], "Cl 105": [0.04, -0.29, -0.16], "H 106": [0.18, 1.07, 0.02]}}, "run_times": ["r²SCAN relaxation in VASP (107 atoms): 920 s on 32 vCPUs (Intel Xeon).", "single point in VASP (r²SCAN), 9 runs (103 to 107 atoms): 133 to 1,378 s each on 32 vCPUs (AMD EPYC, Intel Xeon).", "single points of a free atom or molecule in VASP, in several spin states (r²SCAN), 5 runs (2 to 4 atoms): 49 to 131 s each on 16 vCPUs (AMD EPYC, Intel Xeon).", "a leg of a r²SCAN trajectory in VASP, 25 runs (107 atoms): 1,280 to 5,589 s each on 32 vCPUs (AMD EPYC).", "single points in VASP (r²SCAN, r²SCAN+rVV10, PBEsol, RPBE), 2 runs (105 to 107 atoms): 960 to 1,103 s each on 32 vCPUs (AMD EPYC).", "single points of a free atom or molecule in VASP, in several spin states (r²SCAN, r²SCAN+rVV10, PBEsol, RPBE) (2 atoms): 67 s on 16 vCPUs (Intel Xeon).", "r²SCAN single point in VASP, with Bader's charges by critic2 (107 atoms): 162 s on 32 vCPUs (Intel Xeon).", "single points in VASP (r²SCAN, HSE06), 2 runs (105 to 107 atoms): 874 to 3,919 s each on 32 vCPUs (AMD EPYC).", "single points of a free atom or molecule in VASP, in several spin states (r²SCAN, HSE06) (2 atoms): 90 s on 16 vCPUs (AMD EPYC)."]}